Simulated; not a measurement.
{"formula": "LaYSb", "space_group": "P4/nmm", "property": "orbital make-up of the electronic states", "method": {"name": "r²SCAN+rVV10, with Löwdin's projections of the states", "program": "our DFT code", "known_error": "In our tests on 61 crystals, our DFT code and VASP agreed within 0.05 eV on a centre and 1 point on a share nine times in ten, but another choice of orbitals often changes a share by 10 to 60% of itself, and typically moves a centre by 0.1 eV, or by 0.3 for an early metal's d and 0.7 for a metal's p."}, "notes": ["Our DFT code projects the states on free atoms' orbitals, made orthogonal by Löwdin's method, and our own script averages over energy, so counts and shares are approximate.", "A shell's centre is the mean energy of the middle 80% of its filled states, over all its element's atoms, and its marks are the means around their 10% and 90% points. Its count includes its share of the bonds, so a formally empty shell has one too.", "Energies are from the Fermi level, and states are counted down to −12 eV, or −17 for La 5d, Y 4d, Sb 5s and Sb 5p. A shell may have gaps between its marks, so its centre is a mean and needn't be a level. Weight in a distant band can pull a mark far out, and the centre too.", "Densities of states are of both spins, and are converged to about 5%, except beside narrow peaks and in dips. Those at the Fermi level are averaged over about 0.1 eV, so beside a steep edge they take in its tail.", "The rest of the states lies in shells that aren't named, such as most elements' outer s, or in no orbital, as between the atoms. Most metals' empty p shells aren't projected on, so their neighbours' counts and shares take in part of that weight.", "The d shells of La and Y are wide enough to take in part of the neighbours' states, so their weight in the filled states and at the Fermi level can be too high.", "The f shell of La is empty in the free atom, so its count is mixed in from other states, and its weight in the filled states and at the Fermi level depends much on the projection.", "These states are calculated without spin–orbit coupling, which would split Sb 5p."], "caution": "The crystal's structure or ground state is in some doubt; see the notes after the results.", "values": {"filled_shells": {"La 5d": {"electrons_per_atom": 2.2, "centre_eV": -1.74, "lower_mark_eV": null, "upper_mark_eV": -0.3}, "La 4f": {"electrons_per_atom": 0.1, "centre_eV": -1.58, "lower_mark_eV": -4.1, "upper_mark_eV": -0.2}, "Y 4d": {"electrons_per_atom": 2.1, "centre_eV": -1.4, "lower_mark_eV": -4.8, "upper_mark_eV": -0.2}, "Sb 5s": {"electrons_per_atom": 1.5, "centre_eV": -9.51, "lower_mark_eV": -9.8, "upper_mark_eV": -8.9}, "Sb 5p": {"electrons_per_atom": 3.7, "centre_eV": -2.82, "lower_mark_eV": -3.8, "upper_mark_eV": -1.8}}, "states_at_the_fermi_level_per_eV_per_atom": 0.74, "mean_states_per_eV_per_atom_in_ranges_from_the_fermi_level": {"−1.5 to 0 eV": 0.67, "−0.3 to 0 eV": 0.67, "0 to 0.3 eV": 0.73, "0 to 1.5 eV": 0.97}, "shares_at_the_fermi_level_percent": {"La 5d": 43, "Y 4d": 41, "Sb 5p": 4, "La 4f": 3, "the rest": 8}, "states_at_the_fermi_level_per_eV_per_atom_of_its_element": {"La 5d": 0.96, "La 4f": 0.073, "Y 4d": 0.91, "Sb 5s": 0.008, "Sb 5p": 0.098}}, "structure": {"origin_choice": 2, "cell": {"a": 4.583, "c": 8.878}, "sites": [["La", "2c", 0.25, 0.25, 0.3559], ["Y", "2a", 0.75, 0.25, 0], ["Sb", "2c", 0.25, 0.25, 0.7392]], "relaxed_in": "r²SCAN+rVV10", "starting_structure": "a calculated one from the Alexandria database"}, "ground_state": {"method": "r²SCAN+rVV10", "program": "our DFT code", "energy_above_hull_meV_per_atom": 4, "magnetic_order": "ferrimagnetic", "kind_of_order_is_decided_in_this_method": false}, "notes_on_the_results": {"notes": ["Part of La 5d lies far down, among the s bands, which pull its lower mark down to −5.6 eV, so that isn't given as a value.", "Within 1.5 eV of the Fermi level the density of states, per eV and atom and averaged over about 0.1 eV, is highest (1.92) at the upper end of that range. Within 1.5 eV of the Fermi level it is lowest (0.032) at −1.40 eV.", "The remaining notes are on the crystal's structure and ground state.", "The magnetic order is undecided, since the lowest states are too close to rank with confidence. DFT often gives a metal weak moments that the real one lacks, so this one's may not be real."]}, "run_times": {"this_property": ["Our DFT code, r²SCAN+rVV10 single point with density of states (6 atoms, 256 k-points, 1,568-point k-mesh for the density of states, spin-polarised): 35 s on 16 vCPUs (AMD EPYC)."]}}